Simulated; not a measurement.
{"formula": "RbSr2Nb3O10", "space_group": "P4/mmm", "property": "large polarons", "method": {"name": "r²SCAN, by Fröhlich's model and Feynman's solution of it, from the band masses, the Born charges and the vibrations at Γ", "program": "dft", "known_error": "In our tests on six simple semiconductors and halides, the electrons' coupling lay within 20% of the value that follows from measurements in five (listed by Devreese, arXiv:cond-mat/0004497) and was half of it in CuCl (whose measured phonon we took from memory), and holes, edges of d or f bands and compounds of Pb, Bi or Po weren't tested."}, "notes": ["The remaining notes are on the crystal's structure and ground state.", "The gap in r²SCAN is typically 20 to 30% too narrow, by our tests."], "caution": "Some of these results are doubtful; see the notes after them.", "structure": {"cell": {"a": 3.933, "c": 15.24}, "sites": [["Rb", "1a", 0, 0, 0], ["Sr", "2g", 0, 0, 0.3543], ["Nb", "1d", 0.5, 0.5, 0.5], ["Nb", "2h", 0.5, 0.5, 0.2135], ["O", "2e", 0, 0.5, 0.5], ["O", "2h", 0.5, 0.5, 0.098], ["O", "2h", 0.5, 0.5, 0.372], ["O", "4i", 0, 0.5, 0.2407]], "relaxed_in": "r²SCAN", "starting_structure": "a measured one from the Crystallography Open Database"}, "values": {"electron_frohlich_coupling": null, "electron_polaron_binding_meV": null, "electron_polaron_mass_m_e": null, "hole_frohlich_coupling": null, "hole_polaron_binding_meV": null, "hole_polaron_mass_m_e": null, "mean_longitudinal_polar_phonon_meV": null}, "ground_state": {"method": "r²SCAN", "program": "dft", "energy_above_hull_meV_per_atom": 0, "magnetic_order": "none"}, "notes_on_the_results": {"notes": ["A vibration at Γ is too near zero to tell whether the crystal would distort. It lies at 36i cm⁻¹, and its kinetic energy is 81% O and 12% Sr. The model can't be solved with that vibration. ε∞, which doesn't depend on the vibrations, is 4.19."]}, "run_times": {"this_property": ["r²SCAN DFPT Γ-point phonons, permittivity and Born charges with their ground state (16 atoms, 64 k-points, further k-points of its own for the field's response): 49 s on 16 vCPUs (AMD EPYC).", "r²SCAN single point with band energies, 2 runs (16 atoms, 36 k-points, bands at 49 k-points): 17 to 19 s each on 4 vCPUs (AMD EPYC).", "Together these used 15 vCPU-minutes."]}}